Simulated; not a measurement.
{"formula": "ThCu4Al8", "space_group": "I4/mmm", "property": "optical response and colour of a metal", "method": {"name": "r²SCAN", "program": "dft", "known_error": "In our tests on 21 metals, its reflectance near 633 nm missed the measured one by 4 percentage points in the median, but by 19 to 28 in copper, TiN and AuAl₂, and in an earlier test by 38 in VN."}, "notes": ["The spectrum is that of independent particles, without local fields or spin–orbit coupling. The free electrons' damping isn't calculated, but taken as 0.1 eV. The transitions between bands are smeared by 0.1 eV, and their lifetimes, which would smooth peaks and dips, are left out.", "A reflectance is a flat surface's at normal incidence, and the colour is that of its mirror reflection in daylight. They and ε are means over polarisations. The film is free-standing and has that mean ε, and the sunlight is AM1.5G. The sphere is far smaller than the wavelength, and a value for a range is a mean over photon energy.", "r²SCAN puts the filled d bands of Cu too high, so any transitions from them begin too low, in a true metal by some tenths of an eV.", "The lowest plasmon is taken as the first energy at which ε₁ rises through zero with an ε₂ under 2, or under 5 if that zero is sharp. The strongest peak of energy loss can lie far higher. Over 8 eV ε₁ often grazes zero, so the plasmon can be many eV wide, and another zero could have counted. Its energy hasn't been tested against measurement."], "structure": {"cell": {"a": 8.852, "c": 5.117}, "sites": [["Th", "2a", 0, 0, 0], ["Cu", "8f", 0.25, 0.25, 0.25], ["Al", "8i", 0.3504, 0, 0], ["Al", "8j", 0.2784, 0.5, 0]], "relaxed_in": "r²SCAN", "starting_structure": "a calculated one from the Materials Project"}, "values": {"unscreened_plasma_energy_of_free_electrons_eV": 4.3, "least_unscreened_plasma_energy_over_polarisations_eV": 4.25, "polarisation_of_plasmon_and_onset": "none, as they are those of the mean ε", "lowest_plasmon_eV": 16.09, "interband_onset_eV": null, "reflectance_percent": {"450 nm": 66, "550 nm": 66, "633 nm": 67, "650 nm": 68}, "permittivity_at_633_nm": {"ε1": -11, "ε2": 28}, "interband_ε2": {"0.5 eV": 113, "0.75 eV": 96, "1 eV": 66, "1.25 eV": 49, "1.5 eV": 42, "2 eV": 27, "3 eV": 17, "5 eV": 7.5}, "plasmonic_quality_−ε1/ε2_at_633_nm": 0.41, "colour_CIELAB": {"L*": 85, "a*": 0, "b*": 0, "C*": 1}, "sunlight_absorbed_by_an_opaque_piece_percent": 29, "daylight_through_a_10_nm_film_percent": 15, "width_of_hyperbolic_range_eV": 0.0, "absorption_of_a_small_sphere_in_water_um2_per_um3": {"400 to 700 nm": 11, "700 to 1350 nm": 2.9}, "mean_interband_ε2_from_800_to_2500_nm": 70}, "ground_state": {"method": "r²SCAN", "program": "dft", "energy_above_hull_meV_per_atom": 14, "magnetic_order": "none"}, "notes_on_the_results": {"notes": ["The free electrons' plasma energy is 4.30 eV (4.2 across c and 4.4 along c). With the transitions between bands, the lowest plasmon lies at 16.09 eV, where the mean ε₁ rises through zero and ε₂, with the free electrons' part, is 0.39.", "The mean ε₂ of the transitions between bands is already over 1 at 0.3 eV, the lowest energy that is looked at, so no onset is given. A clear window, in which it stays under 1 just above the plasmon, is looked for only where the plasmon lies under 5 eV.", "At 633 nm, depending on the polarisation, it reflects 65% across c and 71% along c, a contrast of 6 points.", "The absorption of a small sphere of it in water has no strong, clear peak between 0.5 and 5 eV, but rises to 65 μm² per μm³ by 5 eV. The sphere's plasmon needs ε₁ near −3.5 and a small ε₂."]}, "run_times": {"this_property": ["r²SCAN single point with independent-particle optics (13 atoms, 320 k-points, 73 empty bands): 27 min on 4 vCPUs (AMD EPYC)."]}}